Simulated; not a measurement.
{"formula": "ThBC", "space_group": "P4_122", "property": "plasma frequency and Fermi velocity", "method": {"name": "r²SCAN", "program": "The DFT code and BoltzTraP2 26.3.1", "known_error": "In our tests on 28 metals, its plasma frequencies missed the measured ones by 13% in the median and were mostly too high, most of all in the magnets Fe and FeSn, at 1.7 and 2.6 times the measured."}, "notes": ["BoltzTraP2 interpolated the bands from 180 irreducible k-points. The sums over the Fermi surface are at 300 K, without spin–orbit coupling. The plasma frequency is Drude's, unscreened. All electrons are taken to have one mean free path λ, which isn't calculated. Correlations that make electrons heavier are left out."], "values": {"plasma_frequency_eV": 3.37, "rms_fermi_velocity_1e5_m_per_s": 4.55, "resistivity_times_mean_free_path_1e-16_ohm_m2": 21.9, "lowest_plasma_frequency_eV": 3.23, "highest_plasma_frequency_eV": 3.43, "resistivity_times_mean_free_path_along_best_axis_1e-16_ohm_m2": 20.0, "resistivity_times_mean_free_path_along_worst_axis_1e-16_ohm_m2": 27.3}, "structure": {"cell": {"a": 3.791, "c": 25.366}, "sites": [["Th", "8d", 0.1875, 0.3072, 0.0707], ["B", "8d", 0.196, 0.3512, 0.2269], ["C", "8d", 0.185, 0.3062, 0.1683]], "relaxed_in": "r²SCAN", "starting_structure": "a calculated one from the Materials Project"}, "ground_state": {"method": "r²SCAN", "program": "dft", "energy_above_hull_meV_per_atom": 0, "magnetic_order": "none"}, "notes_on_the_results": {"notes": ["The plasma frequency is 3.43 eV in the ab plane and 3.23 along c, with a root mean square of 3.37. On their own k-mesh, these sums have 0.32 states per eV and atom at the Fermi level.", "The resistivity times λ is 20.0 × 10⁻¹⁶ Ω m² in the ab plane and 27.3 along c, with a harmonic mean of 21.9."]}, "run_times": {"this_property": ["r²SCAN single point with band energies, 5 runs (24 atoms, 128 k-points): from 23 s (bands at 36 k-points) to 99 s (bands at 320 k-points) on 16 vCPUs (AMD EPYC), summing to 5.3 min.", "BoltzTraP2, band interpolation and Boltzmann transport, 3 runs (24 atoms, 12 bands): from 4 s (77 irreducible k-points) to 6 s (36 irreducible k-points) on 4 vCPUs (AMD EPYC), summing to 14 s.", "Together these used 85 vCPU-minutes."]}}